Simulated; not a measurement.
{"formula": "MgScGaS4", "space_group": "Imma", "property": "relaxed structure and formation energy", "method": {"name": "r²SCAN", "program": "dft", "known_error": "On compounds other than oxides and halides in our tests, it missed measured formation enthalpies by 0.06 eV per atom and volumes by 1.6% on average. Its competing phases and elements may have used any of our builds. Put on one zero, their energies agreed within 0.13 meV per atom in nine of ten, but about one magnetic run in fifty ended in another state."}, "notes": ["A learned potential took the relaxation's first steps, and DFT finished it. No distortion of lower symmetry was looked for, except any that an order of spins or orbitals brings, so the crystal may be unstable against one.", "The hull is built from a list of measured and predicted phases of these elements, in the same method. Most of those were relaxed by a learned potential and then loosely by DFT, which in a few left the potential's cell as it was.", "In our tests the cohesive energies of 22 transition metals missed by 0.4 eV per atom on average, and a compound carries its elements' errors in proportion.", "A label such as S1 counts that element's sites, in the structure's order."], "values": {"formation_energy_eV_per_atom": -1.538, "energy_above_hull_meV_per_atom": 37, "cohesive_energy_eV_per_atom": 4.45, "band_gap_eV": 0.8, "gap_is_direct": true, "least_direct_gap_eV": 0.8, "density_g_per_cm3": 3.15, "volume_Å3_per_atom": 20.14, "magnetic_order": "none", "dimensions_of_bonding": 3, "is_polar": false, "nearest_neighbours_Å": {"Ga–S": 2.28, "Mg–S": 2.56, "Sc–S": 2.56}, "neighbours": {"Mg": "6 S (4 at 2.56 and 2 at 2.60 Å) [MgS₆ octahedron]", "Sc": "6 S (2 at 2.56 and 4 at 2.58 Å) [ScS₆ octahedron]", "Ga": "4 S (2 at 2.28 and 2 at 2.33 Å) [GaS₄ tetrahedron, angles 106 to 113°]", "S1": "1 Ga at 2.28 Å, 2 Mg at 2.56 Å and 1 Sc at 2.56 Å", "S2": "1 Ga at 2.33 Å, 2 Sc at 2.58 Å and 1 Mg at 2.60 Å"}, "shortest_distances_of_other_pairs_Å": {"Mg–Mg": 3.67, "Mg–Sc": 3.68, "Sc–Sc": 3.68}, "lowest_mixture_of_other_formulas": [{"formula": "MgGa2S4", "space_group": "C2/c", "share_of_atoms": 0.5, "formation_energy_eV_per_atom": -1.083, "structure_is_from": "the Materials Project"}, {"formula": "MgSc2S4", "space_group": "Fd-3m", "share_of_atoms": 0.5, "formation_energy_eV_per_atom": -2.062, "structure_is_from": "the Materials Project"}], "energy_above_that_mixture_meV_per_atom": 34}, "structure": {"cell": {"a": 7.339, "b": 7.366, "c": 10.43}, "sites": [["Mg", "4c", 0.25, 0.25, 0.25], ["Sc", "4a", 0, 0, 0], ["Ga", "4e", 0, 0.25, 0.6327], ["S", "8h", 0, 0.008, 0.2456], ["S", "8i", 0.2459, 0.25, 0.0011]], "relaxed_in": "r²SCAN", "before_relaxation": {"source": "a calculated one from the Alexandria database", "space_group": "Imma", "cell": {"a": 7.389, "b": 7.398, "c": 10.499}, "sites": [["Mg", "4c", 0.25, 0.25, 0.25], ["Sc", "4a", 0, 0, 0], ["Ga", "4e", 0, 0.25, 0.6329], ["S", "8h", 0, 0.009, 0.2449], ["S", "8i", 0.2449, 0.25, 0.0014]]}}, "notes_on_the_results": {"notes": ["Through its 6 S, Mg shares edges with 2 Mg and 4 Sc, and corners with 6 Ga. Through its 6 S, Sc shares edges with 4 Mg and 2 Sc, and corners with 6 Ga. Through its 4 S, Ga shares corners with 6 Mg and 6 Sc.", "The formation energy is relative to hcp Mg, hcp Sc (ferromagnetic in r²SCAN, unlike the real metal; the moments lower that metal by about 40 meV per Sc atom), α-Ga and orthorhombic S₈.", "The crystal lies 37 meV per atom above another structure of this formula, one from OQMD in space group Pnma. That structure has a formation energy of −1.575 eV per atom and 20.8 Å³ per atom, and is listed with 28 atoms in its primitive cell. On its own mesh of k-points, that structure's gap is 2.2 eV in r²SCAN.", "No moments survive from a start with parallel spins.", "The band gap is direct, at Γ.", "At its size, the gap in r²SCAN is typically 20 to 40% too narrow, by our tests, and can be under half the real one."]}, "run_times": {"relaxation_and_ground_state": ["The learned potential PET-MAD, first guess at the structure, which DFT may not use (14 atoms): 12 s on 4 vCPUs (AMD EPYC).", "r²SCAN single point, 3 runs (14 atoms): from 9 s (3×3×3 k-mesh, spin-polarised) to 13 s (128 k-points) on 4 vCPUs (AMD EPYC), summing to 33 s.", "r²SCAN relaxation (14 atoms, 4×4×4 k-mesh, 4 steps): 8 s on 16 vCPUs (AMD EPYC).", "r²SCAN single point with band energies (14 atoms, 72 k-points, bands at 95 k-points): 10 s on 16 vCPUs (AMD EPYC).", "r²SCAN single point with band energies (14 atoms, 72 k-points, bands at 4 k-points): 8 s on 4 vCPUs (AMD EPYC).", "Together these used 8.3 vCPU-minutes."]}}